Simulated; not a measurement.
{"formula": "Tl2TiSi3O9", "space_group": "P6_3/m", "property": "electric field gradients and quadrupole couplings", "method": {"name": "r²SCAN", "program": "dft", "known_error": "In our tests on 74 crystals, 83 quadrupole couplings of various elements lay typically 10% from the measured ones, and within 25% four times in five, though small ones can be far off."}, "notes": ["The gradients are for atoms at rest. Vzz is the tensor's principal value of largest size. A coupling is the size of eQVzz/h, for the isotope's tabulated quadrupole moment Q (Stone, IAEA, INDC(NDS)-0833, 2021). A site's number counts its element's sites in the structure's order.", "Spin–orbit coupling is left out, which can move the gradients at and beside Tl. In our tests it moved some heavy elements' by next to nothing, and Bi's in Bi₂Se₃ by over half.", "We haven't compared a gradient at Tl with measurement, so the known error doesn't cover it.", "The remaining notes are on the crystal's structure and ground state.", "In a wide-gap oxide of Ti, V, Nb, Ta, Mo or W, the gap in r²SCAN is typically 0 to 15% below the measured edge of absorption, by our tests."], "values": {"sites": {"Tl": {"Vzz_1e21_V_per_m2": 9.45, "asymmetry": 0.0}, "Ti": {"Vzz_1e21_V_per_m2": -1.09, "asymmetry": 0.0, "Vzz_axis": "along c", "isotope": "49Ti", "quadrupole_coupling_size_MHz": 6.48, "highest_NQR_line_MHz": 1.39}, "Si": {"Vzz_1e21_V_per_m2": 3.27, "asymmetry": 0.8}, "O1": {"Vzz_1e21_V_per_m2": 7.74, "asymmetry": 0.36, "isotope": "17O", "quadrupole_coupling_size_MHz": 4.79, "highest_NQR_line_MHz": 1.4}, "O2": {"Vzz_1e21_V_per_m2": 5.15, "asymmetry": 0.15, "isotope": "17O", "quadrupole_coupling_size_MHz": 3.19, "highest_NQR_line_MHz": 0.951}}}, "structure": {"cell": {"a": 6.872, "c": 9.964}, "sites": [["Tl", "4f", "1/3", "2/3", 0.0593], ["Ti", "2b", 0, 0, 0], ["Si", "6h", 0.379, 0.1323, 0.25], ["O", "6h", 0.4919, 0.4072, 0.25], ["O", "12i", 0.026, 0.7818, 0.6132]], "relaxed_in": "r²SCAN", "starting_structure": "a guess, made by putting other elements into another crystal's structure, and relaxing or resizing it with learned potentials"}, "ground_state": {"method": "r²SCAN", "program": "dft", "energy_above_hull_meV_per_atom": 0, "magnetic_order": "none"}, "run_times": {"this_property": ["r²SCAN single point with electric field gradients (30 atoms, 144 k-points): 10 s on 16 vCPUs (Intel Xeon)."]}}